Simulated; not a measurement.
{"subject": "Segregation of Al in place of Si to the (111) twin boundary of NiSi (MnP type)", "series": ["Guests in place of Si at the (111) twin boundary of NiSi (MnP type), in which the guest changes", "Al in place of Si at the grain boundaries of NiSi (MnP type), in which the boundary changes"], "method": "Plane-wave PAW r²SCAN, at a cutoff of 480 eV, with no spin–orbit coupling, zero-point energy or entropy. The periodic cell has 240 sites and one guest for every 1.14 nm² of the boundary, 10.1 Å from its images. Its size is fixed, and its second boundary, whose atoms are held, is 12.7 Å away. The learned potential PET-MAD proposed forms at the boundary from 36 starts. r²SCAN relaxed 5 of those forms, mostly the likeliest to be lowest. The perfect crystal, in a cell of 96 sites, was searched likewise. Throughout, the perfect crystal included, the guest replaces one Si atom. It may prefer another sort of site, which isn't compared here. A guest beside a vacancy wasn't tried, and a large one may lie lower there. Relaxations ran to 0.015 eV/Å, looser than the program's default, on 4 k-points with a Gaussian smearing of 0.25 eV. Each energy is a single point on 21 k-points, at a smearing of 0.15 eV, with a search for lower electronic states, extrapolated to no smearing. In those the program solves a few k-points and interpolates to the rest, which isn't its default, and the search's trials take a coarser mesh. The other cells' meshes are about as dense. The other methods are such single points on r²SCAN's lowest structures, scaled to their own volume of NiSi: PBEsol (360 eV, lengths × 0.9978) and RPBE (360 eV, lengths × 1.0162). Neighbours are an element's atoms up to 1.25 times as far as its nearest. A Bader charge is left out where the program warned that the basins are ill-defined. A segregation energy is a form's energy less that of the guest's lowest form in the perfect crystal, so a negative one means that the boundary binds it. Whether the guest would dissolve or precipitate isn't tested.", "known_errors": "In our tests on 6 cases in conducting compounds, twice the area moved the lowest segregation energy by 0.03 eV on average (3% of the mean size, and at most 0.05 eV), and the change in the work of separation by 0.02 eV on average (2% of the mean size, and at most 0.03 eV). Harder searches on other potentials found a form over 0.05 eV lower, in the bulk or at the boundary, in 1 of 20 random cases, and on the faces in 1 of 20. The wider cells were of NiAl, RuAl and TiN, the searches were in those, ZrN and TaN, and neither had a silicide or an antisite.", "lab_check": "Too few measurements could be compared to pass or fail our segregation energies in conducting compounds. Against the only one, a loosely measured free energy in NiAl, r²SCAN bound the guest too strongly, by 438% of the measured size.", "clean_boundary": {"method": "r²SCAN", "crystal": "MnP type", "disorientation_deg": 83.43, "energy_J_m2": 0.748, "excess_volume_A": 0.21, "work_of_separation_J_m2": 3.09, "roomiest_hole_radius_A": 2.15, "roomiest_hole_radius_in_the_bulk_A": 1.93, "repeat_in_coincidence_cells": 1, "found_by": "A search of 1,863 trials on interatomic potentials, ranked by the learned PET-MAD, varied the grains' slide, the boundary's number of atoms and its repeat, at the crystal's composition. r²SCAN relaxed the lowest candidates, and this is the lowest of those that ended soundly, or the simplest that ties with it."}, "in_the_perfect_crystal": [{"form": "in place of Si", "r²SCAN": {"site_without_the_guest": {"neighbours": "6 Ni at a mean 2.34 Å and 4 Si at a mean 2.91 Å", "Voronoi_volume_A3": 12.3}, "guest_to_neighbours_A": {"Ni": [2.36, 2.37, 2.37, 2.44, 2.44, 2.47], "Si": [2.67, 2.68, 3.06, 3.07, 3.24, 3.24]}, "guest_Voronoi_volume_A3": 13.1, "largest_move_of_the_host_A": 0.12, "guest_Bader_charge_e": 1.99}}], "at_the_boundary": [{"form": "in place of Si, 1.3 Å from the plane", "such_places_per_nm2": 5.25, "r²SCAN": {"site_without_the_guest": {"neighbours": "6 Ni at a mean 2.35 Å and 3 Si at a mean 2.79 Å", "Voronoi_volume_A3": 12.5}, "guest_to_neighbours_A": {"Ni": [2.38, 2.39, 2.42, 2.44, 2.44, 2.5], "Si": [2.64, 2.68, 3.0, 3.16, 3.18]}, "guest_Voronoi_volume_A3": 13.3, "largest_move_of_the_host_A": 0.14, "guest_Bader_charge_e": 1.96, "segregation_energy_eV": 0.08}}, {"form": "in place of Si, 3.5 Å from the plane (the tightest site)", "such_places_per_nm2": 5.25, "r²SCAN": {"site_without_the_guest": {"neighbours": "6 Ni at a mean 2.32 Å and 6 Si at a mean 3.04 Å", "Voronoi_volume_A3": 12.1}, "guest_to_neighbours_A": {"Ni": [2.32, 2.36, 2.37, 2.44, 2.45, 2.46], "Si": [2.67, 2.7, 3.09, 3.15, 3.17, 3.24, 3.25, 3.34]}, "guest_Voronoi_volume_A3": 13.0, "largest_move_of_the_host_A": 0.17, "guest_Bader_charge_e": 1.99, "segregation_energy_eV": 0.11}}, {"form": "in place of Si, 1.3 Å from the plane (the roomiest site)", "such_places_per_nm2": 5.25, "r²SCAN": {"site_without_the_guest": {"neighbours": "5 Ni at a mean 2.31 Å and 6 Si at a mean 2.95 Å", "Voronoi_volume_A3": 13.1}, "guest_to_neighbours_A": {"Ni": [2.34, 2.36, 2.39, 2.43, 2.49], "Si": [2.64, 2.68, 2.72, 3.12, 3.28, 3.29]}, "guest_Voronoi_volume_A3": 14.1, "largest_move_of_the_host_A": 0.11, "guest_Bader_charge_e": 1.97, "segregation_energy_eV": 0.14}}, {"form": "in place of Si, 1.6 Å from the plane", "such_places_per_nm2": 5.25, "r²SCAN": {"site_without_the_guest": {"neighbours": "6 Ni at a mean 2.35 Å and 3 Si at a mean 2.80 Å", "Voronoi_volume_A3": 12.5}, "guest_to_neighbours_A": {"Ni": [2.38, 2.42, 2.43, 2.44, 2.44, 2.48], "Si": [2.6, 2.7, 3.06, 3.18]}, "guest_Voronoi_volume_A3": 13.4, "largest_move_of_the_host_A": 0.12, "segregation_energy_eV": 0.22}}, {"form": "in place of Si, 1.1 Å from the plane", "such_places_per_nm2": 5.25, "r²SCAN": {"site_without_the_guest": {"neighbours": "5 Ni at a mean 2.35 Å and 2 Si at a mean 2.41 Å", "Voronoi_volume_A3": 12.8}, "guest_to_neighbours_A": {"Ni": [2.31, 2.33, 2.39, 2.44, 2.6], "Si": [2.35, 2.58]}, "guest_Voronoi_volume_A3": 13.5, "largest_move_of_the_host_A": 0.13, "guest_Bader_charge_e": 1.99, "segregation_energy_eV": 0.43}}], "lowest_form": {"segregation_energy_eV": {"r²SCAN": 0.08, "PBEsol": 0.06, "RPBE": 0.07}, "agreement": "The methods agree on the sign. In r²SCAN, PBEsol and RPBE the guest prefers the bulk. They span 0.02 eV, or 25% of the largest."}, "cohesion": {"method": "The cell is parted at the weakest cut that was found for the clean boundary (others may be as weak) by 13 Å of vacuum, with a dipole correction, and relaxed. The change in the work of separation is the guest's energy on the faces less that in its lowest form at the boundary (Rice and Wang's measure), so a positive one strengthens it and a negative one embrittles it. This is ideal brittle parting, with no plasticity, and it matters only as far as the guest gathers there. r²SCAN relaxed 6 of the potential's forms on the faces.", "lab_check": "Too few measurements could be compared to pass or fail our changes to cohesion in conducting compounds. r²SCAN had the right sign for 0 of 2 guests that mechanical tests find to strengthen NiAl's boundaries, or for 2 of 2 with the guest left where the cut finds it. No other compound was checked.", "with_the_guest_in_its_lowest_form_on_or_just_under_either_face": {"form": "in place of Si, 0.5 Å beneath the outermost plane of a face that ends in Ni and Si, though open to the vacuum", "r²SCAN": {"site_without_the_guest": {"neighbours": "4 Ni at a mean 2.37 Å and 2 Si at a mean 2.57 Å"}, "guest_to_neighbours_A": {"Ni": [2.38, 2.47, 2.54, 2.59], "Si": [2.52, 2.83, 2.89, 2.97]}, "largest_move_of_the_host_A": 0.18, "guest_Bader_charge_e": 1.76, "change_in_work_function_eV": -0.04, "segregation_energy_eV": -0.22}, "change_in_work_of_separation_eV_per_guest": {"r²SCAN": -0.3, "PBEsol": -0.28, "RPBE": -0.22}, "at_this_coverage": {"r²SCAN": {"J_m2": -0.04, "percent_of_the_clean_work": -1.4}}, "agreement": "The methods agree on the sign. In r²SCAN, PBEsol and RPBE it lowers the work of separation of the boundary. They span 0.08 eV, or 27% of the largest."}, "with_the_guest_left_where_that_cut_finds_it": {"form": "in place of Si, 0.2 Å beneath the outermost plane of a face that ends in Ni and Si", "r²SCAN": {"site_without_the_guest": {"neighbours": "4 Ni at a mean 2.33 Å and 1 Si at a mean 2.51 Å"}, "guest_to_neighbours_A": {"Ni": [2.37, 2.39, 2.43, 2.54], "Si": [2.59]}, "largest_move_of_the_host_A": 0.15, "guest_Bader_charge_e": 1.59, "change_in_work_function_eV": -0.02, "segregation_energy_eV": 0.02}, "change_in_work_of_separation_eV_per_guest": {"r²SCAN": -0.06, "PBEsol": -0.08, "RPBE": -0.04}, "at_this_coverage": {"r²SCAN": {"J_m2": -0.01, "percent_of_the_clean_work": -0.3}}, "agreement": "In r²SCAN and PBEsol it lowers the work of this parting, which isn't the easiest. In RPBE the value is within 0.05 eV of zero. They span 0.04 eV, or 50% of the largest."}}, "structure": {"about": "The lowest form at the boundary, relaxed in r²SCAN, in Å, from the guest outwards. The boundary is normal to z.", "cell": [[10.385, 6.233, 0.0], [-7.94, 6.233, 0.0], [0.0, 0.0, 25.423]], "atoms": "Al 0.00 0.00 0.00; Ni 1.75 0.62 -1.50; Ni -2.31 0.60 0.09; Ni -0.13 1.92 1.46; Ni -1.49 -1.92 -0.19; Ni 0.76 -1.87 1.36; Ni -0.45 -0.58 -2.39; Si -0.01 -0.09 2.64; Si 2.44 -1.12 0.00; Si 2.14 2.09 0.21; Si -2.16 0.93 -2.12; Si -1.54 2.77 -0.27; Si 0.27 1.58 -2.91; Ni 0.68 3.10 -1.14; Si 1.78 -1.38 -2.54; Si 0.27 -3.41 -0.30; Ni -2.22 0.61 2.66; Ni -1.46 -1.88 2.88; Si 2.43 -1.10 2.68; Si -3.69 -1.13 0.01; Si -1.86 -2.35 -2.45; Si 2.14 2.15 2.48; Ni 3.89 0.59 0.04; Ni 0.37 -3.12 -2.66; Ni 2.51 -3.12 -1.15; Ni -1.45 3.11 -2.64; Si -1.57 2.82 3.03; Ni 1.65 0.63 4.11; Si -3.98 2.15 0.22; Si 0.28 -3.43 3.00; Si 3.97 0.97 -2.17; Si -2.14 -4.11 0.21; Si -0.35 -0.29 -4.64; Si -3.67 -1.10 2.67; Ni -1.10 4.38 1.36; Ni -4.47 0.61 -1.41; Ni -2.61 -0.60 -3.89; Ni 3.87 0.61 2.64; Ni 2.54 1.90 -3.66; Ni 1.67 -4.40 1.34; Ni -3.61 -3.11 -1.15; Ni 0.67 3.15 3.84; Ni 4.66 -1.90 -0.20; Ni -0.48 -0.54 5.01; Si 0.60 5.10 0.02; Si -3.97 2.14 2.48; Ni 2.81 4.32 -0.19; Si 2.42 3.88 -2.46; Si -4.32 -1.35 -2.55; Si -2.13 -4.09 2.48; Ni 3.50 -0.60 -3.89; Ni 1.36 -1.83 -4.83; Si 4.55 2.80 -0.31; Si -2.19 0.98 4.86; Ni -3.57 1.88 -3.62; Si 4.26 -2.35 -2.45; Si -0.05 4.85 -2.54; Ni 2.50 -3.09 3.83; Ni 0.39 1.88 -5.20; Ni -0.40 -5.65 0.05; Si 1.77 -1.34 5.24; Si -0.35 -5.27 -2.15; Ni 4.64 -1.88 2.89; Si 2.10 0.34 -5.41; Si 0.60 5.13 2.68; Si 0.25 1.62 5.60; Ni -5.37 -1.87 1.35; Si -1.87 2.64 -4.96; Ni 2.82 4.35 2.89; Ni -1.76 -4.34 -3.65; Si -1.87 -2.32 5.15; Ni -4.46 0.63 4.11; Ni -3.60 -3.09 3.83; Si 6.10 -0.10 0.04; Si -6.13 -0.11 0.05; Si 4.56 2.81 3.00; Si -0.04 -3.59 -4.98; Ni 5.65 -0.57 -2.33; Ni 0.36 -3.09 5.35; Si -2.49 -2.59 -5.05; Ni 4.66 3.13 -2.66; Ni -0.40 -5.63 2.65; Si 3.92 0.98 4.85; Ni 5.95 1.84 1.34; Ni -1.47 3.15 5.36; Ni -1.76 0.66 -6.13; Si 1.79 3.64 -5.05; Ni -0.47 4.40 -4.83; Si 6.09 -0.08 2.65; Si -6.12 -0.09 2.65; Ni -0.77 -1.84 -6.38; Si -5.84 1.59 -2.91; Si 3.62 -2.60 -5.03; Si -4.01 0.35 -5.40; Si 2.41 3.91 5.15; Si -4.33 -1.34 5.24; Ni -6.58 -0.56 -2.32; Ni -4.74 -1.82 -4.83; Ni 1.67 5.63 -3.89; Si 4.25 2.65 -4.98; Si 4.24 -2.33 5.15; Ni 2.51 1.91 6.34; Ni -2.62 -0.59 6.59; Si -0.36 -5.25 4.85; Si -0.06 4.89 5.24; Si 6.38 1.60 -2.91; Si -0.36 -0.28 7.30; Si 5.76 -0.30 -4.61; Si 1.48 -1.55 -7.12; Ni 3.49 -0.59 6.59; Ni 4.35 0.65 -6.12; Ni -3.60 1.91 6.34; Ni 5.63 -0.54 5.02; Si -0.04 1.42 -7.48; Ni 4.64 3.15 5.35; Ni 1.35 -1.81 7.52; Ni -1.77 -4.32 6.34; Ni 7.77 0.60 -1.42; Si -6.46 -0.30 -4.61; Ni -5.72 1.87 -5.19; Ni 2.21 0.61 -7.70; Ni 0.38 1.89 7.89; Ni 1.37 3.16 -7.37; Si -2.19 -0.91 -7.86; Si -5.85 1.62 5.59; Ni -6.58 -0.54 5.02; Si -2.50 2.40 -7.56; Si -1.88 2.66 7.67; Si 2.09 0.36 8.10; Si -0.04 -3.58 7.66; Ni -2.90 -3.07 -7.37; Si -0.67 -3.84 -7.56; Ni 3.51 4.40 -6.38; Ni 5.33 -1.84 -6.37; Si -0.35 4.68 -7.11; Ni 6.50 1.87 -5.20; Si -2.50 -2.58 7.74; Ni 3.20 -3.07 -7.36; Si -4.62 -1.55 -7.12; Si 6.36 1.62 5.60; Ni 0.09 -0.56 -8.61; Ni -3.90 0.61 -7.69; Si 3.60 2.40 -7.56; Ni -0.48 4.42 7.52; Si 1.77 3.66 7.74; Ni 7.75 0.63 4.11; Si 3.93 -0.91 -7.86; Ni 1.66 5.65 6.59; Si 3.60 -2.57 7.74; Ni -1.76 0.66 8.82; Si -4.02 0.36 8.10; Ni -4.76 -1.81 7.52; Si 4.23 2.66 7.66; Ni -0.78 -1.83 9.07; Si 5.75 -0.28 7.31; Ni 1.06 -3.07 -8.88; Ni -0.77 3.17 -8.88; Si 2.09 5.32 -7.86; Si 6.07 1.41 -7.48; Si -6.46 -0.28 7.30; Si -6.15 1.41 -7.48; Si 8.21 0.34 -5.40; Ni 4.35 0.66 8.81; Ni -5.73 1.89 7.88; Ni -7.86 0.65 -6.12; Si 1.48 -1.54 9.81; Si -0.70 1.18 -10.03; Si 1.75 0.16 -10.06; Si -0.04 1.42 10.17; Ni -2.14 -0.53 -10.06; Ni 6.49 1.89 7.88; Ni -2.92 1.96 -9.81; Si 1.45 3.50 -9.71; Si -0.41 -2.07 -10.23; Si -2.82 -2.73 -9.71; Ni 3.19 1.96 -9.81; Ni -6.02 -0.56 -8.61; Si 3.28 -2.73 -9.71; Ni 6.20 -0.56 -8.61; Ni 1.37 3.17 10.06; Ni 2.21 0.62 10.39; Ni -5.05 -3.07 -8.88; Ni 3.50 4.40 9.07; Ni 5.33 -1.83 9.07; Ni -1.09 -4.27 -9.81; Si -2.19 -0.90 10.56; Si -2.51 2.40 10.25; Ni 3.96 -0.53 -10.06; Si -0.35 4.69 9.81; Ni -2.91 -3.07 10.06; Si -4.63 -1.54 9.81; Si -0.68 -3.83 10.25; Si -4.36 0.16 -10.06; Ni 3.20 -3.07 10.06; Ni -3.90 0.62 10.39; Si 3.60 2.40 10.25; Si 3.92 -0.90 10.56; Ni 0.09 -0.55 11.30; Ni 8.32 0.61 -7.69; Si 5.41 1.18 -10.03; Si 8.20 0.36 8.10; Ni 0.99 1.93 -11.36; Ni 1.89 -1.77 -11.36; Ni -7.87 0.66 8.82; Si 5.69 -2.07 -10.23; Si 6.07 1.42 10.17; Si -6.15 1.42 10.17; Si 2.09 5.33 10.56; Ni 1.06 -3.07 11.57; Ni -0.77 3.17 11.57; Si -6.81 1.18 -10.03; Ni 0.06 4.47 -11.36; Ni -4.22 -1.77 -11.36; Si -6.52 -2.07 -10.23; Ni -3.28 -4.30 -11.36; Ni -5.12 1.93 -11.36; Si -0.41 -2.07 -12.50; Si 7.86 0.16 -10.06; Si -0.70 1.18 -12.70; Si 1.75 0.16 -12.66; Ni -6.02 -0.55 11.30; Ni -2.14 -0.53 -12.66; Ni 6.19 -0.55 11.30; Si 1.45 3.50 12.40; Ni -2.92 1.96 12.51; Ni -5.05 -3.07 11.57; Si -2.82 -2.73 12.40; Ni -8.25 -0.53 -10.06; Ni 3.19 1.96 12.51; Si 3.28 -2.73 12.40; Ni -1.09 -4.27 12.51; Ni 3.96 -0.53 -12.66; Ni 8.32 0.62 10.39; Si -4.36 0.16 -12.66; Si 5.41 1.18 -12.70; Si 5.69 -2.07 -12.50; Si -6.52 -2.07 -12.50; Si -6.81 1.18 -12.70; Si 7.86 0.16 -12.66; Ni -8.25 -0.53 -12.66"}, "run_times": ["relaxations with the learned potential PET-MAD, which propose the guest's sites, 3 runs (96 to 240 atoms): 51 to 386 s each on 16 vCPUs (AMD EPYC, Intel Xeon).", "r²SCAN relaxation, 2 runs (96 atoms): 98 to 109 s each on 8 vCPUs (AMD EPYC).", "r²SCAN single point, with a search for lower electronic states, in the DFT code, 2 runs (96 atoms): 336 to 432 s each on 8 vCPUs (AMD EPYC).", "PBEsol stresses of the perfect crystal, for its lattice, in the DFT code (8 atoms): 54 s on 16 vCPUs (AMD EPYC).", "PBEsol single point, with a search for lower electronic states, in the DFT code, 2 runs (96 atoms): 165 to 225 s each on 8 vCPUs (AMD EPYC).", "RPBE stresses of the perfect crystal, for its lattice, in the DFT code (8 atoms): 49 s on 16 vCPUs (AMD EPYC).", "RPBE single point, with a search for lower electronic states, in the DFT code, 2 runs (96 atoms): 156 to 285 s each on 8 vCPUs (AMD EPYC).", "r²SCAN relaxation, 2 runs (240 atoms): 13 to 20 s each on one H200.", "r²SCAN relaxation, 6 runs (240 atoms): 233 to 605 s each on 16 vCPUs (AMD EPYC, AMD EPYC 9755, Intel Xeon, Intel Xeon 6975P-C).", "r²SCAN single point, with a search for lower electronic states, in the DFT code, 4 runs (240 atoms): 59 to 108 s each on one H100.", "r²SCAN single point, with a search for lower electronic states, in the DFT code, 5 runs (240 atoms): 757 to 1,313 s each on 32 vCPUs (AMD EPYC, Intel Xeon).", "PBEsol single point, with a search for lower electronic states, in the DFT code, 3 runs (240 atoms): 33 to 57 s each on one H100.", "PBEsol single point, with a search for lower electronic states, in the DFT code, 2 runs (240 atoms): 35 to 40 s each on one H200.", "RPBE single point, with a search for lower electronic states, in the DFT code, 3 runs (240 atoms): 40 to 52 s each on one H100.", "RPBE single point, with a search for lower electronic states, in the DFT code, 2 runs (240 atoms): 29 to 43 s each on one H200.", "r²SCAN relaxation, 7 runs (240 atoms): 16 to 23 s each on one H100.", "r²SCAN single point, with a search for lower electronic states, in the DFT code (240 atoms): 107 s on one H200."]}